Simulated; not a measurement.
{"formula": "MoPt2Ge3", "space_group": "Pmc2_1", "property": "relaxed structure and formation energy", "method": {"name": "r²SCAN", "program": "our DFT code", "known_error": "On alloys and other crystals with few anions or none in our tests, it missed measured formation enthalpies by 0.05 eV per atom and volumes by 1.5% on average. Its competing phases and elements may have used any of our builds. Put on one zero, their energies agreed within 0.13 meV per atom in nine of ten, but about one magnetic run in fifty ended in another state."}, "notes": ["A learned potential took the relaxation's first steps, and DFT finished it. No distortion of lower symmetry was looked for, except any that an order of spins or orbitals brings, so the crystal may be unstable against one.", "The values with spin–orbit coupling rest on a further run, with no atom moved. All the others leave it out. In our tests on six compounds, our DFT code and VASP differed by 0.01 eV per atom on average in the coupling's effect on the formation energy.", "The hull is built from a list of measured and predicted phases of these elements, in the same method. Most of those were relaxed by a learned potential and then loosely by DFT, which in a few left the potential's cell as it was.", "In our tests the cohesive energies of 22 transition metals missed by 0.4 eV per atom on average, and a compound carries its elements' errors in proportion.", "The states at the Fermi level are averaged over about 0.1 eV.", "A label such as Pt1 counts that element's sites, in the structure's order.", "The formation energy is relative to bcc Mo, fcc Pt and diamond Ge.", "Our list of phases has no other structure of this formula, so none was compared."], "values": {"formation_energy_eV_per_atom": -0.381, "energy_above_hull_meV_per_atom": 0, "cohesive_energy_eV_per_atom": 5.15, "band_gap_eV": 0.0, "states_at_fermi_level_per_eV_per_atom": 0.21, "unenhanced_sommerfeld_coefficient_mJ_per_K2_per_mol_of_atoms": 0.51, "density_g_per_cm3": 12.23, "volume_Å3_per_atom": 15.93, "magnetic_order": "none", "formation_energy_with_spin_orbit_eV_per_atom": -0.36, "band_gap_with_spin_orbit_eV": 0.0, "states_at_fermi_level_with_spin_orbit_per_eV_per_atom": 0.22, "dimensions_of_bonding": 3, "is_polar": true, "nearest_neighbours_Å": {"Pt–Ge": 2.46, "Mo–Ge": 2.6}, "neighbours": {"Mo": "7 Ge (4 at 2.60, 2 at 2.64 and 1 at 2.74 Å) and 3 Pt (2 at 2.96 and 1 at 3.00 Å)", "Pt1": "5 Ge (1 at 2.46, 2 at 2.49 and 2 at 2.58 Å), 3 Mo (2 at 2.96 and 1 at 3.00 Å) and 2 Pt at 3.00 Å", "Pt2": "6 Ge at 2.50 to 2.72 Å and 4 Pt (2 at 2.89 and 2 at 3.00 Å)", "Ge1": "5 Pt (1 at 2.46, 2 at 2.52 and 2 at 2.72 Å), 1 Mo at 2.74 Å and 2 Ge at 2.86 Å", "Ge2": "2 Pt at 2.49 Å and 4 Mo at 2.60 Å", "Ge3": "4 Pt (1 at 2.50, 2 at 2.58 and 1 at 2.65 Å), 2 Mo at 2.64 Å and 2 Ge at 2.86 Å"}, "shortest_distances_of_other_pairs_Å": {"Mo–Mo": 3.43}, "lowest_mixture_of_other_formulas": [{"formula": "Pt2Ge3", "space_group": "Pnma", "share_of_atoms": 0.556, "formation_energy_eV_per_atom": -0.408, "structure_is_from": "the Materials Project"}, {"formula": "Mo3Ge", "space_group": "Pm-3n", "share_of_atoms": 0.222, "formation_energy_eV_per_atom": -0.155, "structure_is_from": "the Materials Project"}, {"formula": "PtGe", "space_group": "Pnma", "share_of_atoms": 0.222, "formation_energy_eV_per_atom": -0.471, "structure_is_from": "the Materials Project"}], "energy_above_that_mixture_meV_per_atom": -15}, "structure": {"cell": {"a": 3.615, "b": 9.397, "c": 5.628}, "sites": [["Mo", "2a", 0, 0.1048, 0], ["Pt", "2a", 0, 0.2104, 0.4963], ["Pt", "2b", 0.5, 0.4651, 0.5008], ["Ge", "2a", 0, 0.3787, 0.8317], ["Ge", "2b", 0.5, 0.0632, 0.6765], ["Ge", "2b", 0.5, 0.2761, 0.1872]], "relaxed_in": "r²SCAN", "before_relaxation": {"source": "a calculated one from the Alexandria database", "space_group": "Pmc2_1", "cell": {"a": 3.659, "b": 9.453, "c": 5.662}, "sites": [["Mo", "2a", 0, 0.104, 0], ["Pt", "2a", 0, 0.2095, 0.4956], ["Pt", "2b", 0.5, 0.4634, 0.5033], ["Ge", "2a", 0, 0.3795, 0.8317], ["Ge", "2b", 0.5, 0.0628, 0.6781], ["Ge", "2b", 0.5, 0.2751, 0.1872]]}}, "notes_on_the_results": {"notes": ["The relaxed crystal is itself among the listed phases, one built by analogy with a form of MoPt₂Si₃.", "No lower state came from starting with parallel or opposed spins.", "Its electrons could fill whole bands, but these overlap the next by at least 1.86 eV."]}, "run_times": {"relaxation_and_ground_state": ["The learned potential PET-MAD, first guess at the structure, which DFT may not use (12 atoms): 11 s on 4 vCPUs (AMD EPYC).", "Our DFT code, r²SCAN single point, 9 runs (12 atoms): from 17 s (48 k-points, spin-polarised) to 42 s (462 k-points) on 4 vCPUs (AMD EPYC), summing to 3.8 min.", "Our DFT code, r²SCAN single point, 5 runs (spin-polarised, light settings): from 16 s (12 atoms, 180 k-points) to 32 s (24 atoms, 80 k-points) on 16 vCPUs (AMD EPYC), summing to 2.2 min.", "Our DFT code, r²SCAN relaxation, 2 runs (12 atoms): 15 s (192 k-points, 6 steps) and 17 s (462 k-points, 4 steps) on 16 vCPUs (AMD EPYC).", "Our DFT code, r²SCAN single point with band energies (12 atoms, 240 k-points, bands at 219 k-points): 23 s on 16 vCPUs (AMD EPYC).", "Our DFT code, r²SCAN single point with density of states (12 atoms, 120 k-points, 960-point k-mesh for the density of states): 17 s on 16 vCPUs (AMD EPYC).", "Our DFT code, r²SCAN+SOC single point with density of states (12 atoms, 120 k-points, 960-point k-mesh for the density of states): 74 s on 16 vCPUs (AMD EPYC).", "Together these used 91 vCPU-minutes."]}}